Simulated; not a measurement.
{"formula": "La3Rh2Sn7", "space_group": "Cmmm", "property": "relaxed structure and formation energy", "method": {"name": "r²SCAN", "program": "dft", "known_error": "On alloys and other crystals with few anions or none in our tests, it missed measured formation enthalpies by 0.05 eV per atom and volumes by 1.5% on average. Its competing phases and elements may have used any of our builds. Put on one zero, their energies agreed within 0.13 meV per atom in nine of ten, but about one magnetic run in fifty ended in another state."}, "notes": ["A learned potential took the relaxation's first steps, and DFT finished it. No distortion of lower symmetry was looked for, except any that an order of spins or orbitals brings, so the crystal may be unstable against one.", "The values with spin–orbit coupling rest on a further run, with no atom moved. All the others leave it out.", "The hull is built from a list of measured and predicted phases of these elements, in the same method. Most of those were relaxed by a learned potential and then loosely by DFT, which in a few left the potential's cell as it was.", "In our tests the cohesive energies of 22 transition metals missed by 0.4 eV per atom on average, and a compound carries its elements' errors in proportion.", "The states at the Fermi level are averaged over about 0.1 eV.", "A label such as La1 counts that element's sites, in the structure's order.", "The formation energy is relative to double hcp La, fcc Rh and grey Sn.", "Our list of phases has no other structure of this formula, so none was compared.", "r²SCAN puts grey tin, the reference for Sn, about 0.1 eV per atom too far below white tin, the metal (against the real difference in Mehl et al., arXiv:2010.07168). So a metal's formation energy can be about 0.1 eV too high for each Sn atom, as our fit to measured intermetallics also finds, with a wide scatter. That changes its energy above the hull only where elemental Sn is a competing phase."], "values": {"formation_energy_eV_per_atom": -0.77, "energy_above_hull_meV_per_atom": 1, "cohesive_energy_eV_per_atom": 4.56, "band_gap_eV": 0.0, "states_at_fermi_level_per_eV_per_atom": 0.52, "unenhanced_sommerfeld_coefficient_mJ_per_K2_per_mol_of_atoms": 1.22, "density_g_per_cm3": 7.82, "volume_Å3_per_atom": 25.71, "magnetic_order": "none", "formation_energy_with_spin_orbit_eV_per_atom": -0.77, "band_gap_with_spin_orbit_eV": 0.0, "states_at_fermi_level_with_spin_orbit_per_eV_per_atom": 0.51, "dimensions_of_bonding": 3, "is_polar": false, "nearest_neighbours_Å": {"Rh–Sn": 2.58, "La–Sn": 3.3}, "neighbours": {"La1": "12 Sn (4 at 3.30, 4 at 3.39 and 4 at 3.40 Å)", "La2": "10 Sn at 3.47 to 3.61 Å and 4 Rh at 3.64 Å", "Rh": "5 Sn (1 at 2.58, 2 at 2.61 and 2 at 2.62 Å) and 5 La at 3.64 Å", "Sn1": "4 La at 3.30 Å and 8 Sn (4 at 3.39 and 4 at 3.40 Å) [cuboctahedron]", "Sn2": "1 Rh at 2.58 Å, 2 Sn at 2.90 Å and 6 La (4 at 3.47 and 2 at 3.61 Å)", "Sn3 and Sn4": "2 Rh at 2.61 to 2.62 Å (126 to 127° apart), 6 Sn at 3.30 to 3.40 Å and 4 La at 3.39 to 3.58 Å"}, "lowest_mixture_of_other_formulas": [{"formula": "La2RhSn4", "space_group": "Pnma", "share_of_atoms": 0.742, "formation_energy_eV_per_atom": -0.816, "structure_is_by_analogy": true}, {"formula": "La3Rh4Sn13", "space_group": "Pm-3n", "share_of_atoms": 0.151, "formation_energy_eV_per_atom": -0.616, "structure_is_from": "the Materials Project"}, {"formula": "LaRh2Sn4", "space_group": "Pnma", "share_of_atoms": 0.106, "formation_energy_eV_per_atom": -0.679, "structure_is_from": "the Materials Project"}], "energy_above_that_mixture_meV_per_atom": 1}, "structure": {"cell": {"a": 4.676, "b": 28.278, "c": 4.667}, "sites": [["La", "2a", 0, 0, 0], ["La", "4j", 0, 0.3173, 0.5], ["Rh", "4i", 0, 0.1287, 0], ["Sn", "2c", 0.5, 0, 0.5], ["Sn", "4i", 0, 0.2198, 0], ["Sn", "4i", 0, 0.4125, 0], ["Sn", "4j", 0, 0.0869, 0.5]], "relaxed_in": "r²SCAN", "before_relaxation": {"source": "a calculated one from the Alexandria database", "space_group": "Cmmm", "cell": {"a": 4.684, "b": 28.455, "c": 4.671}, "sites": [["La", "2a", 0, 0, 0], ["La", "4j", 0, 0.3176, 0.5], ["Rh", "4i", 0, 0.1292, 0], ["Sn", "2c", 0.5, 0, 0.5], ["Sn", "4i", 0, 0.2201, 0], ["Sn", "4i", 0, 0.4131, 0], ["Sn", "4j", 0, 0.0867, 0.5]]}}, "notes_on_the_results": {"notes": ["The relaxed crystal is itself among the listed phases, one built by analogy with a form of La₃Co₂Sn₇.", "No lower state came from starting with parallel or opposed spins."]}, "run_times": {"relaxation_and_ground_state": ["The learned potential PET-MAD, first guess at the structure, which DFT may not use (12 atoms): 10 s on 4 vCPUs (AMD EPYC).", "r²SCAN single point, 9 runs (12 atoms): from 16 s (120 k-points, light settings) to 52 s (120 k-points, spin-polarised, light settings) on 4 vCPUs (AMD EPYC), summing to 4.0 min.", "r²SCAN single point, 6 runs: from 14 s (12 atoms, 288 k-points) to 37 s (24 atoms, 98 k-points, spin-polarised, light settings) on 16 vCPUs (AMD EPYC), summing to 2.2 min.", "r²SCAN relaxation (12 atoms, 120 k-points, 5 steps): 15 s on 16 vCPUs (AMD EPYC).", "r²SCAN single point with band energies (12 atoms, 144 k-points, bands at 150 k-points): 21 s on 16 vCPUs (AMD EPYC).", "r²SCAN single point with density of states (12 atoms, 54 k-points, 432-point k-mesh for the density of states): 15 s on 16 vCPUs (AMD EPYC).", "r²SCAN+SOC single point with density of states (12 atoms, 54 k-points, 432-point k-mesh for the density of states): 41 s on 16 vCPUs (AMD EPYC).", "Together these used 77 vCPU-minutes."]}}